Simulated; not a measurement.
{"series": "Loss of NMe2 from Zr(NMe2)3Z as a radical, in the gas", "what_changes": "the ligand Z, which stays", "about": "These values are gathered from the members' own records, and the series may have further members that aren't given here. A pair of members is compared in the methods that have both. The methods disagree on it if two put it in opposite orders, each by more than any stated margin, and it's otherwise too close to tell if one is within that margin. Signs are counted likewise. A percentage is null where the mean size is within the margin. Agreement between methods doesn't show that they're right.", "quantities": [{"quantity": "the reaction's enthalpy at 298 K, in kJ/mol", "methods_and_checks": ["Single points, in Gaussian bases, on PBE0-D3(BJ) structures, with shared vibrational and spin–orbit terms. CCSD(T) is in a triple-zeta basis, with MP2's correction to quadruple zeta. A member may never have been made. The check that follows covers only the members that are marked as within it. On 30 measured transition metals' bond enthalpies (nearly all to F, Cl or methyl, and none of them to Zr or Hf), ωB97M-V is off by a mean of 18 kJ/mol (4.8%), and passes the marks that were set beforehand."], "members": [{"member": "ZrCp(NMe2)3 (Z = Cp)", "ωB97M-V": 346.3, "PBE0-D3(BJ)": 333.1, "r²SCAN-D4": 325.3, "ωB97M(2)": 354.0}, {"member": "Zr(MeCp)(NMe2)3 (Z = MeCp, methylcyclopentadienyl)", "ωB97M-V": 346.3, "PBE0-D3(BJ)": 332.5, "r²SCAN-D4": 324.1, "ωB97M(2)": 353.1}, {"member": "ZrH(NMe2)3 (Z = H)", "ωB97M-V": 384.3, "PBE0-D3(BJ)": 366.6, "r²SCAN-D4": 357.0, "ωB97M(2)": 390.7, "CCSD(T)": 392.1}, {"member": "ZrMe(NMe2)3 (Z = Me)", "ωB97M-V": 380.0, "PBE0-D3(BJ)": 361.6, "r²SCAN-D4": 350.9, "ωB97M(2)": 384.5, "CCSD(T)": 385.4}, {"member": "ZrEt(NMe2)3 (Z = Et)", "ωB97M-V": 380.8, "PBE0-D3(BJ)": 361.4, "r²SCAN-D4": 350.2, "ωB97M(2)": 384.5, "CCSD(T)": 385.5}, {"member": "Zr(CF3)(NMe2)3 (Z = CF3, trifluoromethyl)", "note": "By the learned potential, Zr(CF3)(NMe2)2 has a rearranged form, with 1 C–F bond broken, that is about 180 kJ/mol lower. The values are for the intact form.", "ωB97M-V": 380.5, "PBE0-D3(BJ)": 369.1, "r²SCAN-D4": 354.9, "ωB97M(2)": 389.4, "CCSD(T)": 391.2}, {"member": "Zr(SiH3)(NMe2)3 (Z = SiH3, silyl)", "ωB97M-V": 394.7, "PBE0-D3(BJ)": 378.8, "r²SCAN-D4": 369.0, "ωB97M(2)": 403.7, "CCSD(T)": 403.6}, {"member": "ZrF(NMe2)3 (Z = F)", "ωB97M-V": 367.5, "PBE0-D3(BJ)": 351.2, "r²SCAN-D4": 341.6, "ωB97M(2)": 371.2, "CCSD(T)": 372.1}, {"member": "ZrCl(NMe2)3 (Z = Cl)", "ωB97M-V": 376.1, "PBE0-D3(BJ)": 361.1, "r²SCAN-D4": 352.9, "ωB97M(2)": 382.1, "CCSD(T)": 382.1}, {"member": "ZrBr(NMe2)3 (Z = Br)", "ωB97M-V": 378.3, "PBE0-D3(BJ)": 363.7, "r²SCAN-D4": 355.3, "ωB97M(2)": 384.9, "CCSD(T)": 385.3}, {"member": "ZrI(NMe2)3 (Z = I)", "ωB97M-V": 382.1, "PBE0-D3(BJ)": 368.0, "r²SCAN-D4": 359.7, "ωB97M(2)": 389.9, "CCSD(T)": 390.2}, {"member": "Zr(NH2)(NMe2)3 (Z = NH2, amido)", "ωB97M-V": 363.0, "PBE0-D3(BJ)": 345.4, "r²SCAN-D4": 335.0, "ωB97M(2)": 366.3, "CCSD(T)": 366.2}, {"member": "Zr(NMe2)4 (Z = NMe2, dimethylamido)", "ωB97M-V": 367.7, "PBE0-D3(BJ)": 350.6, "r²SCAN-D4": 339.1, "ωB97M(2)": 370.3, "CCSD(T)": 369.7}, {"member": "Zr(NMe2)3(NEtMe) (Z = NEtMe, ethylmethylamido)", "ωB97M-V": 373.3, "PBE0-D3(BJ)": 355.0, "r²SCAN-D4": 344.4, "ωB97M(2)": 375.6, "CCSD(T)": 374.9}, {"member": "Zr(NMe2)3(NEt2) (Z = NEt2, diethylamido)", "ωB97M-V": 373.2, "PBE0-D3(BJ)": 356.3, "r²SCAN-D4": 344.8, "ωB97M(2)": 375.3}, {"member": "Zr(NMe2)3(OH) (Z = OH, hydroxo)", "ωB97M-V": 365.3, "PBE0-D3(BJ)": 348.1, "r²SCAN-D4": 338.1, "ωB97M(2)": 368.4, "CCSD(T)": 369.0}, {"member": "Zr(NMe2)3(OMe) (Z = OMe, methoxo)", "ωB97M-V": 364.6, "PBE0-D3(BJ)": 348.0, "r²SCAN-D4": 337.7, "ωB97M(2)": 367.7, "CCSD(T)": 368.0}, {"member": "Zr(NMe2)3(OEt) (Z = OEt, ethoxo)", "ωB97M-V": 365.2, "PBE0-D3(BJ)": 349.0, "r²SCAN-D4": 339.2, "ωB97M(2)": 368.3, "CCSD(T)": 368.5}, {"member": "Zr(NMe2)3(OiPr) (Z = OiPr, isopropoxo)", "ωB97M-V": 366.3, "PBE0-D3(BJ)": 350.2, "r²SCAN-D4": 340.2, "ωB97M(2)": 369.2, "CCSD(T)": 369.5}, {"member": "Zr(NMe2)3(OtBu) (Z = OtBu, tert-butoxo)", "ωB97M-V": 366.8, "PBE0-D3(BJ)": 350.7, "r²SCAN-D4": 340.5, "ωB97M(2)": 369.5, "CCSD(T)": 369.8}, {"member": "Zr(NMe2)3(OSiH3) (Z = OSiH3, siloxo)", "ωB97M-V": 368.6, "PBE0-D3(BJ)": 352.6, "r²SCAN-D4": 343.1, "ωB97M(2)": 372.1, "CCSD(T)": 372.5}, {"member": "Zr(NMe2)3(acac) (Z = acac, acetylacetonato)", "ωB97M-V": 308.2, "PBE0-D3(BJ)": 278.4, "r²SCAN-D4": 268.9, "ωB97M(2)": 315.8}, {"member": "Zr(NMe2)3(Me-amd) (Z = Me-amd, N,N'-dimethylacetamidinato)", "ωB97M-V": 352.1, "PBE0-D3(BJ)": 335.9, "r²SCAN-D4": 327.2, "ωB97M(2)": 359.0}], "agreement": {"margin": 4.0, "all methods": {"on_each_member's_sign": {"agree": 23, "disagree": 0}, "on_each_pair's_order": {"agree": 190, "disagree": 0, "too_close_to_tell": 63}}, "PBE0-D3(BJ) against ωB97M-V": {"on_each_member's_sign": {"agree": 23, "disagree": 0}, "on_each_pair's_order": {"agree": 194, "disagree": 0, "too_close_to_tell": 59}, "mean_difference": -16.7, "mean_absolute_difference_as_percent_of_the_mean_size": 4.5, "mean_absolute_difference_in_changes_between_members_as_percent_of_their_mean_size": 17.4}, "r²SCAN-D4 against ωB97M-V": {"on_each_member's_sign": {"agree": 23, "disagree": 0}, "on_each_pair's_order": {"agree": 191, "disagree": 0, "too_close_to_tell": 62}, "mean_difference": -26.6, "mean_absolute_difference_as_percent_of_the_mean_size": 7.2, "mean_absolute_difference_in_changes_between_members_as_percent_of_their_mean_size": 21.3}, "ωB97M(2) against ωB97M-V": {"on_each_member's_sign": {"agree": 23, "disagree": 0}, "on_each_pair's_order": {"agree": 197, "disagree": 0, "too_close_to_tell": 56}, "mean_difference": 4.97, "mean_absolute_difference_as_percent_of_the_mean_size": 1.4, "mean_absolute_difference_in_changes_between_members_as_percent_of_their_mean_size": 14.8}, "CCSD(T) against ωB97M-V": {"on_each_member's_sign": {"agree": 18, "disagree": 0}, "on_each_pair's_order": {"agree": 100, "disagree": 0, "too_close_to_tell": 53}, "mean_difference": 5.03, "mean_absolute_difference_as_percent_of_the_mean_size": 1.3, "mean_absolute_difference_in_changes_between_members_as_percent_of_their_mean_size": 28.9}}}, {"quantity": "the length of the bond that breaks, in Å", "methods_and_checks": ["Relaxed in PBE0-D3(BJ), in the DFT code. On 33 measured gas-phase bond lengths, PBE0-D3(BJ) is off by a mean of 0.009 Å (0.5%), and passes the marks that were set beforehand."], "members": [{"member": "ZrCp(NMe2)3 (Z = Cp)", "PBE0-D3(BJ)": 2.066}, {"member": "Zr(MeCp)(NMe2)3 (Z = MeCp, methylcyclopentadienyl)", "PBE0-D3(BJ)": 2.069}, {"member": "ZrH(NMe2)3 (Z = H)", "PBE0-D3(BJ)": 2.029}, {"member": "ZrMe(NMe2)3 (Z = Me)", "PBE0-D3(BJ)": 2.035}, {"member": "ZrEt(NMe2)3 (Z = Et)", "PBE0-D3(BJ)": 2.038}, {"member": "Zr(CF3)(NMe2)3 (Z = CF3, trifluoromethyl)", "PBE0-D3(BJ)": 2.021}, {"member": "Zr(SiH3)(NMe2)3 (Z = SiH3, silyl)", "PBE0-D3(BJ)": 2.023}, {"member": "ZrF(NMe2)3 (Z = F)", "PBE0-D3(BJ)": 2.033}, {"member": "ZrCl(NMe2)3 (Z = Cl)", "PBE0-D3(BJ)": 2.021}, {"member": "ZrBr(NMe2)3 (Z = Br)", "PBE0-D3(BJ)": 2.019}, {"member": "ZrI(NMe2)3 (Z = I)", "PBE0-D3(BJ)": 2.016}, {"member": "Zr(NH2)(NMe2)3 (Z = NH2, amido)", "PBE0-D3(BJ)": 2.05}, {"member": "Zr(NMe2)4 (Z = NMe2, dimethylamido)", "PBE0-D3(BJ)": 2.056}, {"member": "Zr(NMe2)3(NEtMe) (Z = NEtMe, ethylmethylamido)", "PBE0-D3(BJ)": 2.057}, {"member": "Zr(NMe2)3(NEt2) (Z = NEt2, diethylamido)", "PBE0-D3(BJ)": 2.058}, {"member": "Zr(NMe2)3(OH) (Z = OH, hydroxo)", "PBE0-D3(BJ)": 2.043}, {"member": "Zr(NMe2)3(OMe) (Z = OMe, methoxo)", "PBE0-D3(BJ)": 2.046}, {"member": "Zr(NMe2)3(OEt) (Z = OEt, ethoxo)", "PBE0-D3(BJ)": 2.048}, {"member": "Zr(NMe2)3(OiPr) (Z = OiPr, isopropoxo)", "PBE0-D3(BJ)": 2.047}, {"member": "Zr(NMe2)3(OtBu) (Z = OtBu, tert-butoxo)", "PBE0-D3(BJ)": 2.047}, {"member": "Zr(NMe2)3(OSiH3) (Z = OSiH3, siloxo)", "PBE0-D3(BJ)": 2.036}, {"member": "Zr(NMe2)3(acac) (Z = acac, acetylacetonato)", "PBE0-D3(BJ)": 2.059}, {"member": "Zr(NMe2)3(Me-amd) (Z = Me-amd, N,N'-dimethylacetamidinato)", "PBE0-D3(BJ)": 2.073}]}]}